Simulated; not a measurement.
{"formula": "GeTe", "space_group": "R3m", "property": "a dopant's or impurity's charge states, levels and formation energy", "of": {"defect": "interstitial Si"}, "series": ["Guests between the atoms in GeTe (R3m)", "Si between the atoms in different crystals"], "results": {"r²SCAN+rVV10": {"method": {"name": "r²SCAN+rVV10 supercell at one k-point, searched from several starting structures in PBEsol, corrected for its size, and set against HSE06's band edges, with the energies of the states that are stable or nearly so from a larger supercell of 100 atoms at four k-points", "program": "VASP 6.6.1 for the supercells and the alignment of the band edges, and our DFT code for the host's permittivities, gap in HSE06 and competing phases, with our own scripts for the search, the relaxations and the size correction", "known_error": "As it's run here, against 10 measured levels of interstitials (all in Si or Ge), this method was 0.08 eV off on average, or 7% of the gap (18% at worst), where guessing mid-gap is 27% off. Any that it didn't find in the gap (2) count as at its edge. That passed our mark. For impurities of all sorts it missed our pass mark in Ge, since it lacked over a fifth of the levels and it often mistook the change from one guest to another: 29 levels were 24% of the gap off on average, and mostly too high. The tests of the method as it's run here weren't blind: the calculation, and our rules for which values count, were refined after results on those cases had been seen, though nothing was fitted to them. Formation energies were checked only for 8 interstitial 3d metals in Si, and were 0.43 eV (16%) from measured ones on average, and mostly too low.", "formation_energies": "They are VASP's, all lowered by 0.01 eV, which is our DFT code's difference from it on single points at a charge of −1, each with its own elements. That is because VASP's PAW files here are lighter."}, "values": {"host_band_gap_in_HSE06_eV": 0.72, "stable_charges": null, "transition_levels": [{"charges": "+2/0", "above_valence_band_eV": null, "below_conduction_band_eV": null}, {"charges": "0/-1", "above_valence_band_eV": null, "below_conduction_band_eV": null}, {"charges": "-1/-2", "above_valence_band_eV": 0.37, "below_conduction_band_eV": 0.35}], "formation_energy_with_fermi_level_at_valence_band_top_eV": {"+2": 2.2, "+1": 2.6, "0": null, "-1": 3.16, "-2": 3.53}, "formation_energy_with_fermi_level_in_mid_gap_eV": null, "growth_for_these_energies": {"favours_the_defect": "most", "chemical_potentials_from_elements_at_0_K_eV": {"Si": -0.11}, "in_equilibrium_with": ["elemental Ge", "solid Si₂Te₃ from our own calculations"]}, "unpaired_electrons": {"+2": 0, "-1": 1, "-2": 0}}, "bader_charges": {"method": "Bader's partition of r²SCAN+rVV10's density in our DFT code, on VASP's structures and spins, in units of e. They are usually much smaller than formal charges.", "by_the_cell's_charge": {"+4": {"guest": 0.77, "nearest_neighbours": [{"element": "Ge", "count": 1, "mean_charge": 0.23, "in_the_perfect_crystal": 0.39}, {"element": "Te", "count": 3, "mean_charge": -0.34, "in_the_perfect_crystal": -0.39}]}, "+2": {"guest": 0.49, "nearest_neighbours": [{"element": "Ge", "count": 1, "mean_charge": 0.29, "in_the_perfect_crystal": 0.39}, {"element": "Te", "count": 3, "mean_charge": -0.34, "in_the_perfect_crystal": -0.39}]}, "−1": {"guest": 0.31, "nearest_neighbours": [{"element": "Ge", "count": 3, "mean_charge": 0.24, "in_the_perfect_crystal": 0.39}, {"element": "Te", "count": 1, "mean_charge": -0.59, "in_the_perfect_crystal": -0.39}]}, "−2": {"guest": 0.26, "nearest_neighbours": [{"element": "Ge", "count": 3, "mean_charge": 0.2, "in_the_perfect_crystal": 0.39}, {"element": "Te", "count": 1, "mean_charge": -0.62, "in_the_perfect_crystal": -0.39}]}}}, "second_code": {"method": "Our DFT code repeated the stable states in r²SCAN+rVV10 as single points on VASP's structures and spins, with its own PAW files and its own energies of the elements. It then searched each for a lower electronic state, with the spin free and the atoms held. The structures, the band edges, any change in a larger supercell and any hydrogen-like estimate are taken from the first calculation, so those aren't checked.", "levels_above_valence_band": {"(−1/−2)": {"VASP_eV": 0.37, "dft_eV": 0.37, "difference_as_percent_of_the_gap": 0.6}}, "search_by_charge": {"+4": "It found no state more than 0.05 eV lower.", "+2": "It found no state more than 0.05 eV lower.", "−1": "It found no state more than 0.05 eV lower.", "−2": "It found no state more than 0.05 eV lower."}}}, "HSE06": {"method": {"name": "HSE06 supercell at one k-point, with the atoms relaxed from where r²SCAN+rVV10 left them after a search in PBEsol, and corrected for its size, with r²SCAN+rVV10's changes of energy in a larger supercell of 100 atoms at four k-points", "program": "Our DFT code, after the semilocal runs in VASP 6.6.1, with our own scripts for the search, the relaxations and the size correction", "known_error": "As it's run here, against 9 measured levels of interstitials (all in Si or Ge), this method was 0.13 eV off on average, or 12% of the gap (28% at worst), where guessing mid-gap is 26% off. Any that it didn't find in the gap (2) count as at its edge. That missed our pass mark, since it lacked over a fifth of the levels. It gave no value for 1 more. For impurities of all sorts it missed our pass mark in Ge, since it lacked over a fifth of the levels and it often mistook the change from one guest to another: 30 levels were 24% of the gap off on average, and mostly too high. The tests of the method as it's run here weren't blind: the calculation, and our rules for which values count, were refined after results on those cases had been seen, though nothing was fitted to them."}, "values": {"host_band_gap_eV": 0.72, "stable_charges": [2, -1, -2], "further_charges_may_be_stable": true, "transition_levels": [{"charges": "+2/-1", "above_valence_band_eV": 0.32, "below_conduction_band_eV": 0.4, "doubt": "One of its states may have a widely spread carrier, so it is less sure"}, {"charges": "-1/-2", "above_valence_band_eV": 0.49, "below_conduction_band_eV": 0.23, "doubt": "Its hole may be widely spread, which in so small a cell makes it too deep"}]}}, "DD-RSH-CAM": {"method": {"name": "DD-RSH-CAM supercell at one k-point, with the atoms relaxed from where r²SCAN+rVV10 left them after a search in PBEsol, and corrected for its size, with r²SCAN+rVV10's changes of energy in a larger supercell of 100 atoms at four k-points", "program": "Our DFT code, after the semilocal runs in VASP 6.6.1, with our own scripts for the search, the relaxations and the size correction", "known_error": "As it's run here, against 9 measured levels of interstitials (all in Si or Ge), this method was 0.23 eV off on average, or 20% of the gap (54% at worst), and mostly too high, where guessing mid-gap is 26% off. Any that it didn't find in the gap (2) count as at its edge. That missed our pass mark, since it lacked over a fifth of the levels. It gave no value for 1 more. For impurities of all sorts it missed our pass mark in Ge, since it lacked over a fifth of the levels and it often mistook the change from one guest to another: 30 levels were 23% of the gap off on average, and mostly too high. The tests of the method as it's run here weren't blind: the calculation, and our rules for which values count, were refined after results on those cases had been seen, though nothing was fitted to them."}, "values": {"host_band_gap_eV": 0.54, "stable_charges": [2, -1, -2], "further_charges_may_be_stable": true, "transition_levels": [{"charges": "+2/-1", "above_valence_band_eV": 0.21, "below_conduction_band_eV": 0.32, "doubt": "One of its states may have a widely spread carrier, so it is less sure"}, {"charges": "-1/-2", "above_valence_band_eV": 0.41, "below_conduction_band_eV": 0.13, "doubt": "Its hole may be widely spread, which in so small a cell makes it too deep"}]}}}, "agreement": "The functionals HSE06 and DD-RSH-CAM agree that this defect can turn positive (a donor level) or negative (an acceptor level), and that it is stable at a charge of +2, −1 and −2. A level counts here however deep it is, and needn't dope the crystal. Further charges may be stable in each. The defect has no settled list of charges in r²SCAN+rVV10. Of the levels that can be compared, (−1/−2) differs most: r²SCAN+rVV10, HSE06 and DD-RSH-CAM put it 51%, 68% and 76% of the way up their gaps, and differ by 25% of the gap. Levels that aren't settled in r²SCAN+rVV10 are left out of this comparison, and may differ more. These results aren't independent: the hybrids start from r²SCAN+rVV10's structures and spins, or from each other's, and try no other charge, and r²SCAN+rVV10 takes HSE06's band edges.", "formation_energy_from_the_elements_in_mid_gap": {"about": "The guest comes from its element at 0 K, and any atom that it replaces returns to its own, so no compound limits their chemical potentials. The Fermi level is in the middle of HSE06's gap, and each method has its own lowest charge there. The elements have r²SCAN's structures and magnetic orders in each method, but for weak moments and moves worth under 0.05 eV, and any change that r²SCAN found in a larger supercell is added in each. Unless it's noted otherwise, the r²SCAN and rev-vdW-DF2 values are VASP's, shifted by our DFT code's difference from it on single points in r²SCAN. The HSE06 value comes from the same code and supercells as its levels, with no dispersion forces. The rev-vdW-DF2 value comes from single points in VASP on r²SCAN's structures and spins, at each charge within 0.5 eV of the lowest in r²SCAN. HSE06's and rev-vdW-DF2's formation energies haven't been checked against measurements.", "r²SCAN+rVV10": {"no_value": "It isn't settled in this method."}, "HSE06": {"program": "our DFT code", "charge": -1, "energy_eV": 2.69, "by_charge_with_fermi_level_at_valence_band_top_eV": {"+2": 2.08, "−1": 3.05, "−2": 3.54}}, "rev-vdW-DF2": {"no_value": "It isn't settled in this method."}}, "explaining_quantities": {"about": "These are for the first supercell, and the charges that came out stable, except those whose energy is only an estimate. Each functional relaxes from the last one's structure, and stops once it's predicted to gain under 8 meV more (16 in r²SCAN, after its first step), so distances may be a few hundredths of an Å off its own minimum, or still the last one's. One k-point can split bonds that should be equal, by as much as 6% for a soft centre in a narrow gap, and so a splitting of that size doesn't show a real distortion. A guest's move off its site may be false too. Orbitals are Kohn–Sham ones at the supercell's one k-point, which misses the band edges, and count from that functional's own valence-band top with no correction for the cell's charge, so they aren't transition levels. The nearest atoms needn't all be bonded.", "host_band_edges_on_r²SCAN+rVV10's_structure_with_the_mean_potentials_aligned": {"r²SCAN+rVV10": {"valence_band_top_eV": 0.0, "conduction_band_bottom_eV": 0.52}, "HSE06": {"valence_band_top_eV": -0.11, "conduction_band_bottom_eV": 0.61}}, "host_static_permittivity_in_r²SCAN_principal_values": [39.2, 105.8, 105.8], "r²SCAN+rVV10": {"moments_and_shares": "within VASP's atomic spheres", "by_charge": {"+4": {"is_settled": false, "nearest_atoms_Å": {"Ge": [2.32], "Te": [2.51, 2.54, 2.54]}, "largest_move_of_a_host_atom_Å": 0.87, "the_cell's_moment_μB": 0, "highest_filled_orbital": {"eV": -0.49, "percent_on_the_guest": 0}, "lowest_empty_orbital": {"eV": 0.37, "percent_on_the_guest": 8}}, "+2": {"is_settled": false, "nearest_atoms_Å": {"Ge": [2.47], "Te": [2.58, 2.6, 2.73]}, "largest_move_of_a_host_atom_Å": 1.96, "the_cell's_moment_μB": 0, "highest_filled_orbital": {"eV": -0.37, "percent_on_the_guest": 0}, "lowest_empty_orbital": {"eV": 0.49, "percent_on_the_guest": 2}}, "-1": {"is_settled": false, "nearest_atoms_Å": {"Te": [2.44], "Ge": [2.47, 2.49, 2.49]}, "largest_move_of_a_host_atom_Å": 1.06, "the_cell's_moment_μB": 1, "moment_on_the_guest_μB": 0.04, "highest_filled_orbital": {"eV": 0.08, "percent_on_the_guest": 6}, "lowest_empty_orbital": {"eV": 0.23, "percent_on_the_guest": 6}}, "-2": {"is_settled": false, "nearest_atoms_Å": {"Te": [2.44], "Ge": [2.46, 2.46, 2.46]}, "largest_move_of_a_host_atom_Å": 1.14, "the_cell's_moment_μB": 0, "highest_filled_orbital": {"eV": 0.07, "percent_on_the_guest": 6}, "lowest_empty_orbital": {"eV": 0.73, "percent_on_the_guest": 0}}}}, "HSE06": {"moments_and_shares": "Hirshfeld's and Voronoi's, in our DFT code", "by_charge": {"+4": {"is_settled": false, "nearest_atoms_Å": {"Ge": [2.35], "Te": [2.51, 2.55, 2.55]}, "largest_move_of_a_host_atom_Å": 0.89, "the_cell's_moment_μB": 0, "highest_filled_orbital": {"eV": -0.56, "percent_on_the_guest": 1}, "lowest_empty_orbital": {"eV": 0.63, "percent_on_the_guest": 7}}, "+2": {"nearest_atoms_Å": {"Ge": [2.48], "Te": [2.57, 2.59, 2.67]}, "largest_move_of_a_host_atom_Å": 1.94, "the_cell's_moment_μB": 0, "highest_filled_orbital": {"eV": -0.41, "percent_on_the_guest": 1}, "lowest_empty_orbital": {"eV": 0.77, "percent_on_the_guest": 2}}, "-1": {"nearest_atoms_Å": {"Te": [2.44], "Ge": [2.46, 2.48, 2.48]}, "largest_move_of_a_host_atom_Å": 1.06, "the_cell's_moment_μB": 1, "moment_on_the_guest_μB": 0.08, "highest_filled_orbital": {"eV": 0.1, "percent_on_the_guest": 7}, "lowest_empty_orbital": {"eV": 0.43, "percent_on_the_guest": 8}}, "-2": {"nearest_atoms_Å": {"Te": [2.44], "Ge": [2.45, 2.46, 2.46]}, "largest_move_of_a_host_atom_Å": 1.15, "the_cell's_moment_μB": 0, "highest_filled_orbital": {"eV": 0.08, "percent_on_the_guest": 8}, "lowest_empty_orbital": {"eV": 1.02, "percent_on_the_guest": 0}}}}, "DD-RSH-CAM": {"moments_and_shares": "Hirshfeld's and Voronoi's, in our DFT code", "by_charge": {"+2": {"nearest_atoms_Å": {"Ge": [2.49], "Te": [2.58, 2.61, 2.71]}, "largest_move_of_a_host_atom_Å": 1.95, "the_cell's_moment_μB": 0, "highest_filled_orbital": {"eV": -0.4, "percent_on_the_guest": 1}, "lowest_empty_orbital": {"eV": 0.56, "percent_on_the_guest": 2}}, "-1": {"nearest_atoms_Å": {"Te": [2.45], "Ge": [2.48, 2.49, 2.49]}, "largest_move_of_a_host_atom_Å": 1.04, "the_cell's_moment_μB": 1, "moment_on_the_guest_μB": 0.08, "highest_filled_orbital": {"eV": 0.09, "percent_on_the_guest": 7}, "lowest_empty_orbital": {"eV": 0.3, "percent_on_the_guest": 7}}, "-2": {"nearest_atoms_Å": {"Te": [2.44], "Ge": [2.46, 2.46, 2.47]}, "largest_move_of_a_host_atom_Å": 1.13, "the_cell's_moment_μB": 0, "highest_filled_orbital": {"eV": 0.06, "percent_on_the_guest": 8}, "lowest_empty_orbital": {"eV": 0.74, "percent_on_the_guest": 0}}}}}, "structure": {"host": {"relaxed_in": "r²SCAN+rVV10", "relaxed_by": "our DFT code", "cell": {"a": 4.171, "c": 10.808}, "sites": [["Ge", "3a", 0, 0, 0], ["Te", "3a", 0, 0, 0.4678]], "starting_structure": "a calculated one from the Materials Project"}, "defect_in_r²SCAN+rVV10": {"supercell_vectors_Å": [[0.0, 0.0, -10.808], [10.428, 6.021, -3.603], [0.0, -12.042, -3.603]], "the_16_nearest_atoms_from_the_guest_by_charge_Å": {"+4, not settled": [["Ge", 0.05, 0.03, 2.32], ["Te", 2.09, 1.21, -0.7], ["Te", 0.06, -2.43, -0.74], ["Te", -2.08, 1.26, -0.75], ["Ge", 2.13, -1.26, -2.33], ["Ge", -0.03, 2.48, -2.34], ["Ge", -2.14, -1.23, -2.4], ["Te", -2.1, -1.21, 3.17], ["Te", 2.22, -1.27, 3.11], ["Te", 0.02, 2.56, 3.11], ["Te", 0.02, 0.01, -4.18], ["Ge", 2.08, 3.58, 1.46], ["Ge", 4.15, 0.01, 1.46], ["Ge", 2.03, -3.65, 1.44], ["Ge", -2.14, 3.59, 1.45], ["Ge", -4.19, 0.03, 1.44]], "+2, not settled": [["Ge", 0.06, 2.38, -0.67], ["Te", -2.06, -0.64, 1.43], ["Te", 2.08, -0.65, 1.42], ["Te", -0.02, -1.77, -2.08], ["Te", -0.18, 2.96, 1.98], ["Te", -2.25, 1.71, -2.21], ["Te", 2.27, 1.77, -2.36], ["Ge", 2.05, -3.16, -0.06], ["Ge", -2.08, -3.14, -0.03], ["Ge", -0.03, -1.92, 3.58], ["Ge", -4.06, 0.6, -0.21], ["Ge", 4.18, 0.55, -0.13], ["Ge", 2.07, -0.71, -3.69], ["Ge", -2.15, -0.69, -3.71], ["Te", 0.0, -4.22, 1.53], ["Ge", 2.02, 1.72, 3.62]], "-1, not settled": [["Te", 0.26, 0.15, 2.42], ["Ge", 2.09, 1.21, -0.51], ["Ge", -2.1, 1.3, -0.26], ["Ge", 0.08, -2.47, -0.25], ["Te", -1.98, -1.14, -2.37], ["Te", 2.34, -1.06, -2.32], ["Te", 0.25, 2.57, -2.32], ["Ge", 0.15, 0.09, -3.84], ["Te", -1.89, -3.45, 1.41], ["Te", -3.94, 0.09, 1.41], ["Ge", -1.99, -1.15, 3.52], ["Te", 2.24, -3.41, 1.41], ["Te", -1.84, 3.65, 1.41], ["Ge", 2.3, -1.31, 3.55], ["Ge", 0.01, 2.64, 3.56], ["Te", 2.22, 3.67, 1.44]], "-2, not settled": [["Te", 0.27, 0.17, 2.42], ["Ge", -2.05, 1.3, -0.36], ["Ge", 0.11, -2.43, -0.36], ["Ge", 2.06, 1.19, -0.6], ["Te", -1.97, -1.13, -2.43], ["Te", 2.33, -1.07, -2.41], ["Te", 0.23, 2.56, -2.41], ["Ge", 0.15, 0.09, -3.92], ["Te", -1.88, -3.43, 1.36], ["Te", -3.91, 0.09, 1.36], ["Ge", -1.99, -1.14, 3.47], ["Te", 2.24, -3.41, 1.34], ["Te", -1.83, 3.65, 1.33], ["Ge", 2.29, -1.31, 3.47], ["Ge", 0.0, 2.65, 3.48], ["Te", 4.29, 0.09, 1.34]]}}}, "notes": {"on all the methods": ["Charges from +4 to −2 were calculated, in a supercell of 50 atoms whose images lie 10.8 Å apart. There, at one mean-value k-point, away from Γ, VASP relaxed 129 defect structures with PBEsol, and then, with r²SCAN+rVV10, the best at each charge that the defect held. A relaxation stops, often at its first step in the second functional, once it is predicted to gain under 4 meV more in the first or 8 meV in the second (16 after its first step), and that gain is counted. One that runs out of steps may have up to 50 meV left. The size correction (after Kumagai and Oba) uses a static permittivity of 39 to 106 by axis. Of the structures in PBEsol, 76 began from random places, at charges of +4, +3, +2, +1, 0, −1 and −2, and one of these came to no usable end. Where PBEsol left other forms near the best there, the lowest few were relaxed in r²SCAN+rVV10 too. Last, nine in PBEsol began from the best structure of a nearby charge. That stage found no clearly lower state that is counted. Since the first supercell's size can decide between close structures, one more of them, at a charge of +2, was relaxed in r²SCAN+rVV10 in a larger one too. So were two that came of relaxing a winner's structure at a nearby charge in the first supercell, at charges of +4 and +1. For the charge +2 such a structure lies 0.19 eV (27% of HSE06's gap) below the earlier choice there, and 0.05 eV below it in the first supercell. It takes that one's place in both cells. A structure that was replaced didn't go on to the hybrids, in which it could be the lower.", "Only its likeliest places and some random ones were calculated, so a lower one may have been missed.", "A guest that takes a host atom's site, and leaves that atom between the others, can count as this defect too, but the search often misses such forms. The values aren't compared with those of the two as separate defects, which may cost less.", "At a charge of +2 it has in effect taken one Ge's site in the first supercell, so the atom without a site is the host's.", "Only the nearest neighbours are listed, so longer bonds may be left out.", "Every value leaves out spin–orbit coupling, which in r²SCAN+rVV10 narrows the host's gap by 0.10 eV (20%).", "The host was relaxed with its symmetry kept. On a coarser k-mesh that both codes took, VASP's gap with the supercell's PAW files differs from our DFT code's in HSE06 by −0.020 eV (−2.7%), and in DD-RSH-CAM by +0.030 eV (+5.5%).", "DD-RSH-CAM's share of exact exchange comes from the electronic permittivity in r²SCAN, and wasn't made self-consistent. Fitted to the screening in the random-phase approximation on r²SCAN's bands, its inverse range is 1.21 Å⁻¹.", "The search can still miss a lower structure. In 91 settled defects of a random sample, twelve further random starting structures at each charge that they held lowered the least energy at some Fermi level by over 0.1 eV in 11, in r²SCAN's first supercell. The median of those falls was 0.4 eV (17% of the gap), and the largest 1.9 eV. Counting unstable charges too, 27 of 424 states fell by over 0.1 eV. This record's values include no such further random structures.", "To scale any error here, 0.1 eV is 14% of this crystal's gap in HSE06. The tests and other runs of ours that the methods' notes cite mostly used earlier builds of the programs."], "on r²SCAN+rVV10": ["Aligned by the mean electrostatic potential, HSE06's valence-band top lies 0.11 eV below r²SCAN+rVV10's, and its conduction-band bottom 0.09 eV above r²SCAN+rVV10's, whose gap is 0.52 eV with the supercell's settings. Unless it is said below, a deep level stays put while those edges move, so its depth changes by that edge's shift.", "With r²SCAN+rVV10, VASP also relaxed the states that are stable or nearly so in a larger supercell, of 100 atoms whose images lie 14.0 Å apart, and corrected them likewise. That changed their energies by −0.10 eV at +4, −0.07 eV at +3, −0.13 eV at +2, +0.05 eV at +1, +0.21 eV at 0, −0.03 eV at −1 and +0.15 eV at −2. In that cell they and the perfect crystal were last relaxed with four k-points in place of one, which by itself changed their energies by up to 0.23 eV, except that a state with a trapped or a widely spread carrier kept one, and takes that change from a state without it. One k-point had distorted the perfect crystal there, by 0.06 Å (root mean square), which the four undid. The first supercell keeps such a distortion, of 0.04 Å in r²SCAN+rVV10, so its structures are less sure. The results include those changes, while the structures and the relaxation that follows a capture are the first cell's. Any other charge takes the change of the nearest one that was repeated, or of that one's earlier structure where the larger cell chose another. Counting from the valence-band top, and with the structures that the larger cell chose, the first cell alone gave (+4/+2) at 0.08 eV; (+2/+1) at 0.21 eV; (+1/−2) at 0.28 eV. Not all of that is settled. A still larger cell might move (−1/−2) and the formation energy by up to as much again, either way.", "The level (0/−1) isn't given: a further hole may well be held like the one before it, but this method can't show how deeply. Whatever that state's energy, the charges +1 and −1 cross 0.28 eV above the valence-band top and 0.44 eV below the conduction-band bottom, so the acceptor level is at least that deep. The charge of +2 may not be stable at all, since the state at a charge of 0 may lie lower. At a charge of −1 the hole has a wide orbital made of the band's own states, so that hole's energy is counted from the valence-band top, and moves with it from r²SCAN to HSE06.", "At a charge of +2, it has 1 Ge at 2.47 Å and 3 Te at 2.58 to 2.73 Å, and one Ge atom has moved 2.0 Å away from it. At a charge of +4, it has 1 Ge at 2.32 Å and 3 Te at 2.51 to 2.54 Å, and one Ge atom has moved 0.9 Å away from it. At a charge of −1, with one unpaired electron and 33% of the atoms' spin on two Ge, one Si and one Te, it has 1 Te at 2.44 Å and 3 Ge at 2.48 Å, and one Te atom has moved 1.1 Å away from it. At a charge of −2, it has 1 Te at 2.44 Å and 3 Ge at 2.46 Å, and one Te atom has moved 1.1 Å away from it.", "From its element at 0 K, whatever else that would form, it costs 0.11 eV less.", "The following capture's numbers are only for information, and aren't settled, since a carrier has a wide orbital, which so small a cell confines. At a charge of −2 the defect can capture a hole from the valence-band top, which frees 0.37 eV. The atoms then move, by 2.1 amu^½ Å in mass-weighted distance, and give 0.08 eV to phonons, so the emission peaks at 0.29 eV. They relax too little within the cell for the phonons' energy to be told from noise, but by a classical estimate the band is 0.15 eV wide at half its height at 300 K. As it came, that energy is 15 meV, for a Huang–Rhys factor of 5.1, which is only for information. The two states' parabolas cross 0.27 eV up, which is the classical barrier to capture without light. Any error in HSE06's gap passes into these energies.", "These further numbers aren't settled. By r²SCAN+rVV10's own states, at +4, +3, +2, +1, 0, −1 and −2, (0/−1) lies 0.00 eV inside the valence band, and (+2/−1) lies 0.32 eV above the valence-band top. A carrier in a wide orbital is counted from its band edge there, and moves with it from r²SCAN to HSE06. The energy of so spread a hole depends on the cell. At its one k-point, the perfect crystal's highest filled level lies 0.40 eV below the valence-band top.", "At a charge of +4, but for the move of the valence-band top to HSE06's, holes are bound hardly more deeply than in the perfect crystal, if at all, and may lie on the host. So that charge isn't counted. There is only a bound on the energy at a charge of 0, so the levels on either side aren't settled, and nor is the energy in mid-gap. Whether a charge more positive than +2 is stable isn't known, since that turns on an energy that this method can't give.", "These numbers aren't settled, and are only for information. The charges that came out stable are +4, +2, −1 and −2. With the Fermi level at the valence-band top, the formation energy came out at 2.09 eV at a charge of +4, 2.38 eV at +3 and 3.16 eV or less at 0. A bound isn't a run's energy, but that of the next charge with a weakly bound carrier added. Counted from the valence-band top, the runs put the level (+4/+2) at 0.06 eV and the level (+2/−1) at 0.32 eV. In mid-gap the formation energy came out at 2.80 eV.", "The chemical potentials rest on energies at 0 K in r²SCAN+rVV10, by our DFT code, of the elements, the host and any competing phases, each relaxed within its symmetry and searched for lower magnetic states in small cells. Those phases were picked from lists of known and predicted crystals by earlier calculations and learned potentials' estimates, so one may have been missed. Unmeasured cells that seem to be only the host with a little of the guest weren't counted.", "The potentials depend on a compound of which our lists have no measured structure. If it isn't really so stable, the defect would usually cost less."], "on HSE06": ["Our DFT code then relaxed the perfect cell and eight of the defect's structures in HSE06, on the same lattice but without dispersion forces. The perfect cell's atoms moved by up to 0.01 Å, which gained 0.01 eV, and the defect's structures were given the same moves beforehand. The valence-band top and the gap of 0.72 eV are HSE06's by our DFT code for the crystal's own cell, whose atoms were relaxed likewise, but on a k-mesh and with its symmetry kept. That hardly changed the gap.", "The study in r²SCAN has these doubts. At a charge of +4, but for the move of the valence-band top to HSE06's, holes are bound hardly more deeply than in the perfect crystal, if at all, and may lie on the host. So that charge isn't counted. There is only a bound on the energy at a charge of 0, so the levels on either side aren't settled, and nor is the energy in mid-gap. Whether a charge more positive than +2 is stable isn't known, since that turns on an energy that this method can't give. The hybrid started only from its structures, so a level beside a charge of +4 isn't settled here either.", "A carrier that is widely spread in r²SCAN isn't shown to be localised in the hybrid. In so small a cell such a hole's exchange with itself and the size correction tend to make its level too deep, and it may really be shallow.", "A charge of +4 isn't counted, since its last carriers may belong to the host, and stay near the defect only in so small a cell. But it may be a real state of the defect.", "At each structure's end our DFT code searched for a lower electronic state, with the net spin free. The atoms were held in that search, so it can miss a state that is lower only once they have moved. At a charge of 0 the state that counts is that search's, with no net spin, and lies 0.10 eV below the state with two unpaired electrons from which the search began, which is part of its gain on relaxing.", "With r²SCAN+rVV10, VASP also relaxed the states that are stable or nearly so in a larger supercell, of 100 atoms whose images lie 14.0 Å apart, and corrected them likewise. That changed their energies by −0.10 eV at +4, −0.07 eV at +3, −0.13 eV at +2, +0.05 eV at +1, +0.21 eV at 0, −0.03 eV at −1 and +0.15 eV at −2. In that cell they and the perfect crystal were last relaxed with four k-points in place of one, which by itself changed their energies by up to 0.23 eV, except that a state with a trapped or a widely spread carrier kept one, and takes that change from a state without it. One k-point had distorted the perfect crystal there, by 0.06 Å (root mean square), which the four undid. The first supercell keeps such a distortion, of 0.04 Å in r²SCAN+rVV10, so its structures are less sure. HSE06 wasn't run in that cell, and its energies at those charges are given the same changes. A still larger cell might move a level by up to as much again, either way. Any other charge takes the change of the nearest one that was repeated, or of that one's earlier structure where the larger cell chose another.", "As the Fermi level rises through the gap, the defect's charge seems to go from +4 to +2, then −1, then −2. (+4/+2) isn't settled, and came out 0.03 eV above the valence-band top and 0.69 eV below the conduction-band bottom. It takes more than one electron at once (negative U), and there the charge +3 lies 0.30 eV higher. (+2/−1) lies 0.32 eV above the valence-band top and 0.40 eV below the conduction-band bottom. It takes more than one electron at once (negative U), and there the charge +1 lies 0.18 eV higher and 0 lies 0.25 eV higher. (−1/−2) lies 0.49 eV above the valence-band top and 0.23 eV below the conduction-band bottom.", "Counting from the valence-band top, the study from r²SCAN+rVV10's energies, in the same gap, has (+4/+2) at 0.06 eV; (+2/−1) unsettled at 0.32 eV; (−1/−2) at 0.37 eV. Not all of that study's levels are settled.", "At a charge of +2, it has 1 Ge at 2.48 Å and 3 Te at 2.57 to 2.67 Å, and one Ge atom has moved 1.9 Å away from it. At a charge of +4, it has 1 Ge at 2.35 Å and 3 Te at 2.51 to 2.55 Å, and one Ge atom has moved 0.9 Å away from it. At a charge of −1, with one unpaired electron and 33% of the atoms' spin on two Ge, one Si and one Te, it has 1 Te at 2.44 Å and 3 Ge at 2.47 Å, and one Te atom has moved 1.1 Å away from it. At a charge of −2, it has 1 Te at 2.44 Å and 3 Ge at 2.46 Å, and one Te atom has moved 1.2 Å away from it.", "The defect's own relaxation in HSE06 gained 0.02 eV at +4, 0.02 eV at +3, 0.03 eV at +2, 0.01 eV at +1, 0.11 eV at 0, 0.03 eV at −1 and 0.03 eV at −2.", "The following capture's numbers are only for information, and aren't settled, since one of its two states isn't counted as stable. At a charge of +4 the defect can capture an electron from the conduction-band bottom, which frees 0.39 eV. The atoms then move, by 2.4 amu^½ Å in mass-weighted distance, and give 0.12 eV to phonons, so the emission peaks at 0.27 eV. By the forces that set off that motion, the phonons' mean energy is 15 meV, and so the Huang–Rhys factor is 7.8. That makes the band 0.10 eV wide at half its height in the cold, and 0.19 eV at 300 K. The two states' parabolas cross 0.15 eV up, which is the classical barrier to capture without light. Any error in HSE06's gap passes into these energies. This capture is at the level (+4/+3), 0.33 eV above the valence-band top and 0.39 eV below the conduction-band bottom. That isn't among the levels above, since the state at a charge of +3 misses being stable by 0.30 eV where it comes nearest. In that state, with one unpaired electron, it has 1 Ge at 2.36 Å and 3 Te at 2.57 Å, and one Ge atom has moved 0.9 Å away from it.", "That near the valence-band top, and at so high a charge, (+4/+2) may not lie in the gap at all, given the error of the correction for the cell's size. That near the conduction-band bottom, and at so high a charge, (−1/−2) may not lie in the gap at all, given the error of the correction for the cell's size."], "on DD-RSH-CAM": ["Our DFT code then relaxed the perfect cell and eight of the defect's structures in DD-RSH-CAM, on the same lattice but without dispersion forces. The perfect cell's atoms moved by up to 0.01 Å, which gained 0.01 eV, and the defect's structures were given the same moves beforehand. The valence-band top and the gap of 0.54 eV are DD-RSH-CAM's by our DFT code for the crystal's own cell, whose atoms were relaxed likewise, but on a k-mesh and with its symmetry kept. That narrowed the gap by 0.01 eV. DD-RSH-CAM's share of exact exchange falls from 100% at short range to 3% at long range, which is the inverse of the crystal's electronic permittivity, and is half way between at 0.4 Å.", "The study in r²SCAN has these doubts. At a charge of +4, but for the move of the valence-band top to HSE06's, holes are bound hardly more deeply than in the perfect crystal, if at all, and may lie on the host. So that charge isn't counted. There is only a bound on the energy at a charge of 0, so the levels on either side aren't settled, and nor is the energy in mid-gap. Whether a charge more positive than +2 is stable isn't known, since that turns on an energy that this method can't give. The hybrid started only from its structures, so a level beside a charge of +4 isn't settled here either.", "A carrier that is widely spread in r²SCAN isn't shown to be localised in the hybrid. In so small a cell such a hole's exchange with itself and the size correction tend to make its level too deep, and it may really be shallow.", "At each structure's end our DFT code searched for a lower electronic state, with the net spin free. The atoms were held in that search, so it can miss a state that is lower only once they have moved. At a charge of 0 the state that counts is that search's, with no net spin, and lies 0.08 eV below the state with two unpaired electrons from which the search began, which is part of its gain on relaxing.", "With r²SCAN+rVV10, VASP also relaxed the states that are stable or nearly so in a larger supercell, of 100 atoms whose images lie 14.0 Å apart, and corrected them likewise. That changed their energies by −0.10 eV at +4, −0.07 eV at +3, −0.13 eV at +2, +0.05 eV at +1, +0.21 eV at 0, −0.03 eV at −1 and +0.15 eV at −2. In that cell they and the perfect crystal were last relaxed with four k-points in place of one, which by itself changed their energies by up to 0.23 eV, except that a state with a trapped or a widely spread carrier kept one, and takes that change from a state without it. One k-point had distorted the perfect crystal there, by 0.06 Å (root mean square), which the four undid. The first supercell keeps such a distortion, of 0.04 Å in r²SCAN+rVV10, so its structures are less sure. DD-RSH-CAM wasn't run in that cell, and its energies at those charges are given the same changes. A still larger cell might move a level by up to as much again, either way. Any other charge takes the change of the nearest one that was repeated, or of that one's earlier structure where the larger cell chose another.", "As the Fermi level rises through the gap, the defect's charge goes from +2 to −1, then −2. (+2/−1) lies 0.21 eV above the valence-band top and 0.32 eV below the conduction-band bottom. It takes more than one electron at once (negative U), and there the charge +1 lies 0.09 eV higher and 0 lies 0.21 eV higher. (−1/−2) lies 0.41 eV above the valence-band top and 0.13 eV below the conduction-band bottom.", "Counting from the valence-band top, the study from r²SCAN+rVV10's energies, in HSE06's gap of 0.7 eV, has (+4/+2) at 0.06 eV; (+2/−1) unsettled at 0.32 eV; (−1/−2) at 0.37 eV. That puts (+4/+2) 0.66 eV and (−1/−2) 0.35 eV below HSE06's conduction-band bottom. Not all of that study's levels are settled.", "At a charge of +2, it has 1 Ge at 2.49 Å and 3 Te at 2.58 to 2.71 Å, and one Ge atom has moved 2.0 Å away from it. At a charge of −1, with one unpaired electron and 30% of the atoms' spin on two Ge, one Si and one Te, it has 1 Te at 2.45 Å and 3 Ge at 2.49 Å, and one Te atom has moved 1.0 Å away from it. At a charge of −2, it has 1 Te at 2.44 Å and 3 Ge at 2.46 Å, and one Te atom has moved 1.1 Å away from it.", "At a charge of +4 it can rearrange, but the best such structure that was found misses being stable by 0.15 eV where it comes nearest: it has 1 Ge at 2.36 Å and 3 Te at 2.52 to 2.56 Å, and one Ge atom has moved 0.9 Å away from it.", "The defect's own relaxation in DD-RSH-CAM gained 0.02 eV at +4, 0.02 eV at +3, 0.01 eV at +2, 0.01 eV at +1, 0.09 eV at 0, 0.01 eV at −1 and 0.01 eV at −2.", "The following capture's numbers are only for information, and aren't settled, since one of its two states isn't counted as stable. At a charge of +1 the defect can capture a hole from the valence-band top, which frees 0.30 eV. Its luminescence isn't settled, since too much of its relaxation depends on how the final state lies in the supercell, so these numbers are only for information. The atoms then rearrange, by 23.9 amu^½ Å in mass-weighted distance, and give 0.01 eV to phonons, so the emission peaks at 0.29 eV. An atom moves by 1.5 Å or more, even to the nearest copy of the final structure. They relax too little within the cell for the phonons' energy to be told from noise, but by a classical estimate the band is 0.05 eV wide at half its height at 300 K. As it came, that energy is 19 meV, for a Huang–Rhys factor of 0.5, which is only for information. The two states' parabolas cross 2.1 eV up, which is the classical barrier to capture without light. Any error in DD-RSH-CAM's gap passes into these energies. The two charges' structures weren't found in matching places and orientations, and copies that are alike in the crystal can differ in energy in this supercell at its one k-point. So the final state was relaxed again from its copy nearest the initial structure, and ended 0.14 eV lower. The relaxation above is to the state as first found, and is unsure by at least that difference, which is 1369% of it. This capture is at the level (+2/+1), 0.30 eV above the valence-band top and 0.23 eV below the conduction-band bottom. That isn't among the levels above, since the state at a charge of +1 misses being stable by 0.09 eV where it comes nearest. In that state, with one unpaired electron, it has 1 Te at 2.49 Å and 3 Ge at 2.55 to 2.60 Å, and one Te atom has moved 0.8 Å away from it. The guest has a host atom's site at a charge of +2 but not at +1, so the zero-phonon line and any relaxation energy include that rearrangement, which a capture may not bring about.", "That near the valence-band top, and at so high a charge, (+2/−1) may not lie in the gap at all, given the error of the correction for the cell's size. That near the conduction-band bottom, and at so high a charge, (−1/−2) may not lie in the gap at all, given the error of the correction for the cell's size."]}, "run_times": ["HSE06 single point, with a search for lower states, in our DFT code, 2 runs (50 to 51 atoms): 167 to 567 s each on 8 vCPUs (AMD EPYC, Intel Xeon).", "HSE06 relaxation, with a search for lower states, in our DFT code, 2 runs (50 to 51 atoms): 144 to 657 s each on 8 vCPUs (AMD EPYC, Intel Xeon).", "HSE06 band edges of the host in our DFT code (2 atoms): 6 s on 16 vCPUs (AMD EPYC).", "HSE06 relaxation of the host's own cell in our DFT code (2 atoms): 12 s on 8 vCPUs (AMD EPYC).", "HSE06 band edges of the host in our DFT code (2 atoms): 37 s on 8 vCPUs (Intel Xeon).", "HSE06 relaxation, with a search for lower states, in our DFT code, 7 runs (51 atoms): 11 to 39 s each on one H200.", "DD-RSH-CAM single point, with a search for lower states, in our DFT code, 2 runs (50 to 51 atoms): 127 to 220 s each on 8 vCPUs (AMD EPYC).", "DD-RSH-CAM relaxation, with a search for lower states, in our DFT code, 3 runs (50 to 51 atoms): 124 to 441 s each on 8 vCPUs (AMD EPYC).", "DD-RSH-CAM band edges of the host in our DFT code (2 atoms): 9 s on 16 vCPUs (AMD EPYC).", "DD-RSH-CAM relaxation of the host's own cell in our DFT code (2 atoms): 9 s on 8 vCPUs (AMD EPYC).", "DD-RSH-CAM band edges of the host in our DFT code (2 atoms): 42 s on 8 vCPUs (Intel Xeon).", "DD-RSH-CAM relaxation, with a search for lower states, in our DFT code, 7 runs (51 atoms): 16 to 32 s each on one H200.", "HSE06 single point of a reference in our DFT code (2 atoms): 7 s on 8 vCPUs (AMD EPYC).", "r²SCAN+rVV10 single point, with a search for lower states, in our DFT code, 5 runs (50 to 51 atoms): 37 to 101 s each on 8 vCPUs (AMD EPYC, Intel Xeon).", "r²SCAN+rVV10 single point of a reference in our DFT code (2 atoms): 5 s on 8 vCPUs (AMD EPYC)."]}